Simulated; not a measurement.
{"formula": "La5YS6", "space_group": "C2/m", "property": "plasma frequency and Fermi velocity", "method": {"name": "r²SCAN", "program": "The DFT code and BoltzTraP2 26.3.1", "known_error": "In our tests on 28 metals, its plasma frequencies missed the measured ones by 13% in the median and were mostly too high, most of all in the magnets Fe and FeSn, at 1.7 and 2.6 times the measured."}, "notes": ["BoltzTraP2 interpolated the bands from 12530 irreducible k-points. The sums over the Fermi surface are at 300 K, without spin–orbit coupling. The plasma frequency is Drude's, unscreened. All electrons are taken to have one mean free path λ, which isn't calculated. Correlations that make electrons heavier are left out."], "values": {"plasma_frequency_eV": 5.18, "rms_fermi_velocity_1e5_m_per_s": 6.6, "resistivity_times_mean_free_path_1e-16_ohm_m2": 12.8, "lowest_plasma_frequency_eV": 5.1, "highest_plasma_frequency_eV": 5.26, "resistivity_times_mean_free_path_along_best_axis_1e-16_ohm_m2": 12.6, "resistivity_times_mean_free_path_along_worst_axis_1e-16_ohm_m2": 13.1}, "structure": {"cell": {"a": 7.141, "b": 12.365, "c": 7.14, "beta": 109.51}, "sites": [["La", "2a", 0, 0, 0], ["La", "4g", 0, 0.3298, 0], ["La", "4h", 0, 0.1662, 0.5], ["Y", "2d", 0, 0.5, 0.5], ["S", "4i", 0.2607, 0, 0.745], ["S", "8j", 0.2408, 0.3392, 0.7409]], "relaxed_in": "r²SCAN", "starting_structure": "a calculated one from the Alexandria database"}, "ground_state": {"method": "r²SCAN", "program": "dft", "energy_above_hull_meV_per_atom": 8, "magnetic_order": "none"}, "notes_on_the_results": {"notes": ["The plasma frequency is 5.26 eV at 12° from [101], 5.18 along b and 5.10 at 12° from [10−1], with a root mean square of 5.18. On their own k-mesh, these sums have 0.58 states per eV and atom at the Fermi level.", "The resistivity times λ is 12.6 × 10⁻¹⁶ Ω m² at 14° from the normal to the bc plane, 12.9 along b and 13.1 at 14° from c, with a harmonic mean of 12.8."]}, "run_times": {"this_property": ["r²SCAN single point with band energies, 20 runs (12 atoms, 180 k-points): from 15 s (bands at 205 k-points) to 84 s (bands at 1,567 k-points) on 16 vCPUs (AMD EPYC), summing to 17 min.", "BoltzTraP2, band interpolation and Boltzmann transport, 4 runs (12 atoms, 7 bands): from 9 s (84 irreducible k-points) to 19 s (1,550 irreducible k-points) on 4 vCPUs (AMD EPYC), summing to 47 s.", "BoltzTraP2, band interpolation and Boltzmann transport, 2 runs (12 atoms, 7 bands): 45 s (4,114 irreducible k-points) and 9.3 min (12,530 irreducible k-points) on 32 vCPUs.", "Together these used 10 vCPU-hours."]}}